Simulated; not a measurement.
{"formula": "Y2O3", "space_group": "Ia-3", "property": "point defect", "of": {"defect": "Al on Y's site", "site": ["Y", "8a", 0, 0, 0]}, "method": {"name": "HSE06 supercell at one k-point, with the atoms relaxed from where r²SCAN left them after a search in PBEsol, and corrected for its size, with r²SCAN's changes of energy in a larger supercell of 160 atoms", "program": "VASP 6.6.1, with our DFT code for the band gap and the permittivities, and pydefect 0.10.1 for the correction", "known_error": "This sort of defect wasn't checked systematically, but donors' levels deeper than 0.1 eV were 0.3 eV from measured ones on average, and anion vacancies' 0.5 eV; it binds localised holes less deeply than our study in r²SCAN, by up to 2 eV in the widest gaps; those tests had no larger supercell and no relaxation in the hybrid. This method failed a later check on impurities of many sorts, though it would have passed without the cases in Ge. It missed 11 of 52 measured levels, and we allowed at most a fifth. With each missed one put at a band edge, it was off by 17% of the gap on average, and a guess of mid-gap by 24%. That leaves out 54 more, which it hadn't settled or hadn't been run for. Of the 33 in hosts other than Ge it missed 2, and was off by 9%, against that guess's 24%."}, "notes": ["The remaining notes are on the crystal's structure and ground state.", "The gap in r²SCAN is typically 20 to 30% too narrow, by our tests."], "caution": "Some of these results are doubtful; see the notes after them.", "values": {"host_band_gap_eV": 5.65, "stable_charges": null, "transition_levels": [{"charges": "+3/+2", "above_valence_band_eV": 0.34, "below_conduction_band_eV": 5.31}, {"charges": "+2/0", "above_valence_band_eV": 0.88, "below_conduction_band_eV": 4.77}, {"charges": "0/-1", "above_valence_band_eV": null, "below_conduction_band_eV": null}, {"charges": "-1/-2", "above_valence_band_eV": null, "below_conduction_band_eV": null}]}, "structure": {"cell": {"a": 10.61}, "sites": [["Y", "8a", 0, 0, 0], ["Y", "24d", 0.2826, 0, 0.25], ["O", "48e", 0.0983, 0.1408, 0.6299]], "relaxed_in": "r²SCAN", "starting_structure": "a measured one from the Crystallography Open Database"}, "ground_state": {"method": "r²SCAN", "program": "our DFT code", "energy_above_hull_meV_per_atom": 0, "magnetic_order": "none"}, "notes_on_the_results": {"notes": ["Charges from +4 to −2 were calculated, in a supercell of 80 atoms whose images lie 10.6 Å apart. There, at one mean-value k-point, away from Γ, VASP relaxed 77 defect structures with PBEsol, and then, with r²SCAN, the best at each charge that the defect held. A relaxation stops, often at its first step in the second functional, once it is predicted to gain under 4 meV more in the first or 8 meV in the second, and that gain is counted. One that runs out of steps may have up to 50 meV left. The size correction (after Kumagai and Oba) uses a static permittivity of 12.8. Each of two sites of Y had its own search through the charges. The numbers here are for the site Y1, on which the defect costs least in r²SCAN, to within 0.1 eV, in mid-gap.", "VASP then relaxed the perfect cell and eight of the defect's structures in HSE06, on the same lattice. The perfect cell's atoms moved by up to 0.01 Å, which gained 0.01 eV, and the defect's structures were given the same moves beforehand. The valence-band top is the perfect cell's highest level, moved by r²SCAN's step from its k-point to the true top, and the gap of 5.7 eV is HSE06's by our DFT code.", "The study in r²SCAN has these doubts. At a charge of −1, but for the move of the conduction-band bottom to HSE06's, electrons are bound hardly more deeply than in the perfect crystal, if at all, and may lie on the host. So that charge isn't counted. By this method a hole also traps itself in the perfect crystal, by 0.51 eV, so no more than the rest of its depth binds it to the defect. Whether a charge more negative than 0 is stable isn't known, since that turns on an energy that this method can't give. The hybrid started only from its structures, so a level beside a charge of −1 isn't settled here either.", "With r²SCAN, VASP also relaxed the states that are stable or nearly so in a larger supercell, of 160 atoms whose images lie 15.0 Å apart, and corrected them likewise. That changed their energies by +0.05 eV at +3, −0.01 eV at +2, −0.04 eV at +1, 0.00 eV at 0, +0.05 eV at −1 and +0.04 eV at −2. HSE06 wasn't run in that cell, and its energies at those charges are given the same changes.", "As the Fermi level rises through the gap, the defect's charge seems to go from +3 to +2, then 0, then −1, then −2. (+3/+2) lies 0.34 eV above the valence-band top and 5.31 eV below the conduction-band bottom. (+2/0) lies 0.88 eV above the valence-band top and 4.77 eV below the conduction-band bottom. It takes more than one electron at once (negative U), and there the charge +1 lies 0.15 eV higher. (0/−1) isn't settled, and came out 5.31 eV above the valence-band top and 0.34 eV below the conduction-band bottom. (−1/−2) isn't settled, and came out 5.55 eV above the valence-band top and 0.10 eV below the conduction-band bottom.", "Counting from the valence-band top, the study from r²SCAN's energies, in the same gap, has (+3/+1) unsettled at 0.38 eV; (+1/0) at 1.07 eV; (0/−1) at 5.25 eV. That study's energy at a charge of +1 isn't plain r²SCAN's, whose self-interaction tends to spread a carrier. The trapped hole's energy is taken from its orbital, as calculated in the same structure without that carrier. Not all of that study's levels are settled.", "At a charge of 0, it has 6 O at 2.05 Å, where Y had 6 O at 2.29 Å. At a charge of −1, with one unpaired electron and 77% of the atoms' spin on four Y, it has 6 O at 1.95 to 2.12 Å, where Y had 6 O at 2.29 Å. At a charge of −2, it has 3 O at 1.84 Å, where Y had 6 O at 2.29 Å (of which 3 O are now 3.41 Å away), and lies 1.3 Å off the site. At a charge of +2, it has 4 O at 1.78 to 1.82 Å, where Y had 6 O at 2.29 Å (of which 2 O are now 2.56 to 3.14 Å away), and lies 0.6 Å off the site, and one O atom has moved 1.8 Å off its site, and two O have formed a bond of 1.49 Å. At a charge of +3, with one unpaired electron and 87% of the atoms' spin on two O, it has 4 O at 1.76 to 1.84 Å, where Y had 6 O at 2.29 Å (of which 2 O are now 2.63 to 2.91 Å away), and lies 0.6 Å off the site, and one O atom has moved 1.9 Å off its site, and two O have formed a bond of 1.44 Å.", "At a charge of +4 the run of a structure that isn't among the stable ones in r²SCAN didn't finish soundly, and is left out.", "The defect's own relaxation in HSE06 gained 0.05 eV at +3, 0.05 eV at +2, 0.02 eV at +1, 0.01 eV at 0, 0.01 eV at −1 and 0.01 eV at −2. With self-interaction taken out, the study in r²SCAN traps a hole 1.07 eV from the valence-band top, at a charge of +1. Methods can differ by half an eV or more on such a carrier, even on one structure.", "The following capture's numbers are only for information, and aren't settled, since one of its two states isn't counted as stable. At a charge of +2 the defect can capture an electron from the conduction-band bottom, which frees 4.62 eV. The atoms then move, by 8.5 amu^½ Å in mass-weighted distance, and give 3.54 eV to phonons, so the emission peaks at 1.08 eV. Of that relaxation, 0.34 eV is the correction for the cell's size, mostly for the ions' polarisation beyond it. The motion and its forces are only those within the cell. By the forces that set off that motion, the phonons' mean energy is 25 meV, and so the Huang–Rhys factor is 140. That makes the band 0.71 eV wide at half its height in the cold, and 1.05 eV at 300 K. The two states' parabolas cross 0.08 eV up, which is the classical barrier to capture without light. Any error in HSE06's gap passes into these energies. This capture is at the level (+2/+1), 1.03 eV above the valence-band top and 4.62 eV below the conduction-band bottom. That isn't among the levels above, since the state at a charge of +1 misses being stable by 0.15 eV where it comes nearest. In that state, with one unpaired electron and 90% of the atoms' spin on two O, it has 6 O at 1.93 to 2.12 Å, where Y had 6 O at 2.29 Å.", "That near the conduction-band bottom, and at so high a charge, (−1/−2) may not lie in the gap at all, given the error of the correction for the cell's size.", "The levels on the other site are only for information, and are from r²SCAN's energies in the first supercell, counted from HSE06's valence-band top. On Y2 it costs 0.01 eV more in mid-gap, and has (+3/+2) at 0.25 eV; (+2/+1) unsettled at 0.68 eV; (+1/0) at 1.23 eV; (0/−1) at 5.25 eV; (−1/−2) at 5.51 eV.", "An electron that might trap itself beside it wasn't sought. This Al has its usual valence at a charge of 0, so at −2 the last electrons may be trapped on the host's atoms beside it. This Al has no valence electron left to give once the defect's charge is 0, so at +2 the further holes are on the host's atoms. Only the nearest neighbours are listed, so longer bonds may be left out. An element's sites are numbered in the order in which the structure lists them.", "In the study in r²SCAN, but for the move of the valence-band top to HSE06's, the last hole at a charge of +3 and +2 is bound hardly more deeply, if at all, than one that traps itself in the perfect crystal, which gains 0.51 eV with its self-interaction avoided. So it may belong or pass to the host, and those charges may not be stable. HSE06 often makes so wide a gap too narrow, by a few tenths of an eV or, in the widest, by over 2 eV, so levels may lie further from one edge or both than is given, and one just inside the true gap may be missed.", "This defect has no settled list of stable charges in HSE06 or DD-RSH-CAM, so the functionals aren't compared on those, or on whether it has donor or acceptor levels. Of the levels that can be compared, (+3/+2) differs most: HSE06 and DD-RSH-CAM put it 6% and 23% of the way up their gaps, and differ by 17% of the gap. Levels that aren't settled in r²SCAN, HSE06 or DD-RSH-CAM are left out of this comparison, and the functionals may differ more on those. These results aren't independent: each hybrid starts from r²SCAN's structures and spins and tries no other charge, and r²SCAN takes HSE06's band edges.", "Across a series of dopants on Y's site in this crystal, r²SCAN, HSE06 and DD-RSH-CAM mostly agree on the trend of the levels that all three give as values. Among 10 dopants, 11 pairs of those levels have the same charges and lie at least 5% of the gap apart in some functional, and all three put 9 of these pairs in the same order. That leaves out any level that one of them doesn't settle, on which they may agree less. On whether a dopant can turn positive, negative, both or neither anywhere in the gap, they agree for 6 of the 8 whose stable charges all three give.", "The remaining notes are on the crystal's structure and ground state.", "Only estimates put some other structures of this formula higher, so one may still be lower. They rest partly on a stored DFT result in ABINIT's r²SCAN, shifted by a fit to the scale of our DFT code's r²SCAN, and partly on structures that a learned potential relaxed, and DFT didn't."]}, "run_times": {"this_property": ["Our DFT code, r²SCAN single point (40 atoms, 3×3×3 k-mesh): 11 s on 4 vCPUs (Intel Xeon 6975P-C).", "Our DFT code, HSE06 single point with band energies (40 atoms, 2×2×2 k-mesh, bands at 2 k-points): 1.7 min on 16 vCPUs (AMD EPYC).", "Our DFT code, r²SCAN single point with band energies (40 atoms, 32 k-points, bands at 4 k-points): 79 s on 4 vCPUs (AMD EPYC 7R43).", "Our DFT code, r²SCAN DFPT Γ-point phonons, permittivity and Born charges with their ground state (40 atoms, 3×3×3 k-mesh, further k-points of its own for the field's response): 6 s on one H100 GPU.", "pydefect, finite-size charge corrections, 102 runs: 2 to 7 s each on 4 vCPUs (AMD EPYC), summing to 4.3 min.", "Its runs, timed or not, include those on the perfect crystal, and the semilocal search for the defect's structures."]}}